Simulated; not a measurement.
{"formula": "ScAu4Si2", "space_group": "Cmmm", "property": "relaxed structure and formation energy", "method": {"name": "r²SCAN", "program": "our DFT code", "known_error": "On alloys and other crystals with few anions or none in our tests, it missed measured formation enthalpies by 0.05 eV per atom and volumes by 1.5% on average. Its competing phases and elements may have used any of our builds. Put on one zero, their energies agreed within 0.13 meV per atom in nine of ten, but about one magnetic run in fifty ended in another state."}, "notes": ["A learned potential took the relaxation's first steps, and DFT finished it. No distortion of lower symmetry was looked for, except any that an order of spins or orbitals brings, so the crystal may be unstable against one.", "The values with spin–orbit coupling rest on a further run, with no atom moved. All the others leave it out. In our tests on six compounds, our DFT code and VASP differed by 0.01 eV per atom on average in the coupling's effect on the formation energy.", "The hull is built from a list of measured and predicted phases of these elements, in the same method. Most of those were relaxed by a learned potential and then loosely by DFT, which in a few left the potential's cell as it was.", "In our tests the cohesive energies of 22 transition metals missed by 0.4 eV per atom on average, and a compound carries its elements' errors in proportion.", "The states at the Fermi level are averaged over about 0.1 eV.", "A label such as Au1 counts that element's sites, in the structure's order.", "The formation energy is relative to hcp Sc (ferromagnetic in r²SCAN, unlike the real metal; the moments lower that metal by about 40 meV per Sc atom), fcc Au and diamond Si.", "Our list of phases has no other structure of this formula, so none was compared."], "values": {"formation_energy_eV_per_atom": -0.336, "energy_above_hull_meV_per_atom": 80, "cohesive_energy_eV_per_atom": 4.2, "band_gap_eV": 0.0, "states_at_fermi_level_per_eV_per_atom": 0.3, "unenhanced_sommerfeld_coefficient_mJ_per_K2_per_mol_of_atoms": 0.71, "density_g_per_cm3": 11.97, "volume_Å3_per_atom": 17.62, "magnetic_order": "none", "formation_energy_with_spin_orbit_eV_per_atom": -0.354, "band_gap_with_spin_orbit_eV": 0.0, "states_at_fermi_level_with_spin_orbit_per_eV_per_atom": 0.3, "dimensions_of_bonding": 3, "is_polar": false, "nearest_neighbours_Å": {"Si–Si": 2.25, "Au–Si": 2.44, "Sc–Au": 3.16}, "neighbours": {"Sc": "8 Au (4 at 3.16 and 4 at 3.17 Å) and 8 Si at 3.19 Å", "Au1": "2 Si at 2.44 Å (119° apart), 8 Au (4 at 2.99, 2 at 3.04 and 2 at 3.05 Å) and 2 Sc at 3.17 Å [distorted cuboctahedron]", "Au2": "2 Si at 2.44 Å (120° apart), 8 Au (4 at 2.99, 2 at 3.05 and 2 at 3.06 Å) and 2 Sc at 3.16 Å", "Si": "1 Si at 2.25 Å, 4 Au at 2.44 Å and 4 Sc at 3.19 Å"}, "lowest_mixture_of_other_formulas": [{"formula": "ScAu4", "space_group": "I4/m", "share_of_atoms": 0.714, "formation_energy_eV_per_atom": -0.582, "structure_is_from": "the Materials Project"}, {"formula": "Si", "share_of_atoms": 0.286}], "energy_above_that_mixture_meV_per_atom": 80}, "structure": {"cell": {"a": 4.228, "b": 13.826, "c": 4.22}, "sites": [["Sc", "2a", 0, 0, 0], ["Au", "4i", 0, 0.3292, 0], ["Au", "4j", 0, 0.1699, 0.5], ["Si", "4j", 0, 0.4185, 0.5]], "relaxed_in": "r²SCAN", "before_relaxation": {"source": "a calculated one from the Alexandria database", "space_group": "Cmmm", "cell": {"a": 4.318, "b": 13.749, "c": 4.264}, "sites": [["Sc", "2a", 0, 0, 0], ["Au", "4i", 0, 0.3282, 0], ["Au", "4j", 0, 0.1677, 0.5], ["Si", "4j", 0, 0.4177, 0.5]]}}, "notes_on_the_results": {"notes": ["No lower state came from starting with parallel or opposed spins."]}, "run_times": {"relaxation_and_ground_state": ["The learned potential PET-MAD, first guess at the structure, which DFT may not use (7 atoms): 16 s on 4 vCPUs (AMD EPYC).", "Our DFT code, r²SCAN single point, 7 runs (7 atoms): from 6 s (288 k-points, light settings) to 34 s (720 k-points) on 4 vCPUs (Intel Xeon), summing to 1.8 min.", "Our DFT code, r²SCAN single point, 4 runs (14 atoms, spin-polarised, light settings): from 13 s to 19 s (both of those: 144 k-points) on 16 vCPUs (Intel Xeon), summing to 62 s.", "Our DFT code, r²SCAN relaxation (7 atoms, 288 k-points, 7 steps): 25 s on 4 vCPUs (Intel Xeon).", "Our DFT code, r²SCAN relaxation (7 atoms, 720 k-points, 6 steps): 16 s on 16 vCPUs (Intel Xeon).", "Our DFT code, r²SCAN single point with band energies (7 atoms, 378 k-points, bands at 289 k-points): 11 s on 16 vCPUs (Intel Xeon).", "Our DFT code, r²SCAN single point with density of states (7 atoms, 189 k-points, 1,512-point k-mesh for the density of states): 16 s on 4 vCPUs (Intel Xeon).", "Our DFT code, r²SCAN+SOC single point with density of states (7 atoms, 189 k-points, 1,512-point k-mesh for the density of states): 37 s on 16 vCPUs (Intel Xeon).", "Together these used 45 vCPU-minutes."]}}